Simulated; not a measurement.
{"formula": "AgCuZnGeTe4", "space_group": "I-4", "property": "surface energy and work function", "of": {"face": "(1 1 0)", "terminations": ["Te, with ZnGe at 0.11 Å beneath it as cut", "AgCuTe2, with Te at 2.04 Å beneath it as cut"]}, "method": {"name": "r²SCAN+rVV10 on a slab", "program": "dft", "known_error": "In our r²SCAN tests, work functions were 0.2 eV too low on average and up to 0.7 (37 faces of 16 crystals), and five elements' mean surface energies within 21% of measurement; compounds' are untested."}, "notes": ["The surface stress is rough: in our test on one face of a metal, it went from 0.8 to 1.9 N/m with the mesh and the thickness.", "The cut breaks 1.9 Ag–Te (2.72 Å), 1.9 Cu–Te (2.54 Å), 1.9 Ge–Te (2.64 Å) and 1.9 Zn–Te (2.67 Å) bonds per nm², for the two new faces together.", "The slab's two sides differ, so its energy and stress are their means, and any pair of numbers is in the order of the terminations.", "The slab is bare and stoichiometric. A learned potential (PET-OMat) chose its cut and starting positions, from which r²SCAN+rVV10 relaxed it, with its middle held. A reconstruction may have been missed, and no other thickness was tried.", "The values leave out spin–orbit coupling.", "The remaining notes are on the crystal's structure and ground state.", "r²SCAN+rVV10 puts Cu's and Ag's filled d levels too high, so such a compound's gap is typically 0.6 to 1.1 eV too narrow, and can close."], "values": {"mean_surface_energy_J_per_m2": 0.49, "work_function_eV": [5.31, 5.31], "mean_tensile_surface_stress_averaged_over_directions_N_per_m": 0.7, "outer_atoms_move_out_from_slab_middle_A": [{"Te": 0.21}, {"Te": {"least": 0.01, "greatest": 0.27}, "Cu": -0.59, "Ag": -0.52}]}, "structure": {"cell": {"a": 6.098, "c": 12.204}, "sites": [["Ag", "2a", 0, 0, 0], ["Cu", "2b", 0, 0, 0.5], ["Zn", "2c", 0, 0.5, 0.25], ["Ge", "2d", 0, 0.5, 0.75], ["Te", "8g", 0.2345, 0.2393, 0.6236]], "relaxed_in": "r²SCAN+rVV10", "starting_structure": "a calculated one from the Open Quantum Materials Database", "slab": {"atoms": 24, "thickness_A": 12.9, "surface_cell": {"a": 7.47, "b": 7.47, "gamma": 109.5}}}, "ground_state": {"method": "r²SCAN+rVV10", "program": "dft", "energy_above_hull_meV_per_atom": 25, "magnetic_order": "none"}, "notes_on_the_results": {"notes": ["Another cut of this face gives 0.55 J/m², as the mean of its two sides."]}, "run_times": {"this_property": ["The learned potential PET-OMat, first guess at the structure, which DFT may not use (8 atoms): 14 s on 4 vCPUs (AMD EPYC).", "The learned potential PET-OMat, screening and relaxations of candidate slabs, 4 runs (at most 112 atoms): from 52 s (1 face) to 7.0 min (14 faces) on 16 vCPUs (AMD EPYC), summing to 11 min.", "r²SCAN+rVV10 relaxation in a fixed cell, 7 runs (cell with vacuum): from 91 s (24 atoms, 25 k-points, 5 steps) to 7.3 min (48 atoms, 20 k-points, 10 steps) on 16 vCPUs (AMD EPYC), summing to 27 min.", "r²SCAN+rVV10 single point, 12 runs: from 57 s (8 atoms, 1,024 k-points) to 4.3 min (48 atoms, 40 k-points, cell with vacuum) on 16 vCPUs (AMD EPYC), summing to 31 min.", "r²SCAN+rVV10 single point with band energies, 4 runs (cell with vacuum): from 2.9 min (24 atoms, 72 k-points, bands at 20 k-points) to 7.4 min (48 atoms, 45 k-points, bands at 17 k-points) on 16 vCPUs (AMD EPYC), summing to 21 min.", "Together these used 24 vCPU-hours.", "These runs were for 7 cuts of its faces together."]}}